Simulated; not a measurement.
{"formula": "Y2Ni2Au", "space_group": "P4/mbm", "property": "Bader charges", "method": {"name": "r²SCAN, with Bader's analysis of the density", "program": "our DFT code", "known_error": "In our tests on over 100 crystals, our DFT code's and VASP's mean charges of an element differed by 0.01 e in the median, and by about 0.3 e at most, in perchlorates, where our DFT code's match a calculation with all the electrons."}, "notes": ["A Bader charge is not an oxidation state: in a salt it's usually smaller, and in an alloy it also counts how the atoms share the space.", "Our own script averages the atoms' charges, and gives any maximum of the density on a bond between two like atoms of a non-metal or metalloid to those atoms.", "Electrons between the atoms, as in an electride, count as an atom's unless the density has a maximum there.", "The values leave out spin–orbit coupling."], "caution": "The crystal's structure or ground state is in some doubt; see the notes after the results.", "structure": {"cell": {"a": 7.149, "c": 3.677}, "sites": [["Y", "4g", 0.1808, 0.6808, 0], ["Ni", "4h", 0.3831, 0.8831, 0.5], ["Au", "2b", 0, 0, 0.5]], "relaxed_in": "r²SCAN", "starting_structure": "a calculated one from the Alexandria database"}, "values": {"mean_charges_e": {"Y": 1.64, "Ni": -0.99, "Au": -1.3}, "mean_basin_volumes_Å3": {"Y": 15.0, "Ni": 18.3, "Au": 27.4}}, "ground_state": {"method": "r²SCAN", "program": "our DFT code", "energy_above_hull_meV_per_atom": 60, "magnetic_order": "none"}, "notes_on_the_results": {"notes": ["The remaining notes are on the crystal's structure and ground state.", "Another structure of this formula, one from Alexandria in space group Cmmm, lies 43 meV per atom below the crystal."]}, "run_times": {"this_property": ["Our DFT code, r²SCAN single point with Bader charges (10 atoms, 450 k-points): 35 s on 4 vCPUs (Intel Xeon)."]}}